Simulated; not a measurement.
{"series": "Selective deposition: a layer of each inhibitor on amorphous Al₂O₃ with 7.2 OH per nm²", "what_changes": "the inhibitor", "about": "These values are gathered from the members' own records, and the series may have further members that aren't given here. A pair of members is compared in the methods that have both. The methods disagree on it if two put it in opposite orders, each by more than any stated margin, and it's otherwise too close to tell if one is within that margin. Signs are counted likewise. A percentage is null where the mean size is within the margin. Agreement between methods doesn't show that they're right.", "quantities": [{"quantity": "the energy of adding the first molecule, in eV", "methods_and_checks": ["Plane-wave PAW DFT on slabs in the DFT code, with no zero-point terms. Learned potentials proposed the packings, r²SCAN+rVV10 relaxed them, and any other method is a single point on those. Each energy is that of its own equation, and the full layer is by our own criterion. A lower packing may exist. This method's transition states missed our check against measurements: r²SCAN+rVV10 put 18 of 19, mostly of small molecules on silicon and metals, lower against the gas than experiments do, and was off by 0.38 eV on average (76% of their mean size, or 3.7 decades in a rate at 250 °C), and rev-vdW-DF2 by 0.30 eV (59%). A second check judged r²SCAN+rVV10's mean errors by pass marks that we fixed beforehand. Its measurements are mostly of small molecules, and its desorptions mostly of weakly bound ones, near 200 K. The 55 free-energy barriers to desorption from metals were 22% off, mostly too high, which passes, but is no better than guessing one value for all (rev-vdW-DF2 was 30% off, mostly too low, and misses). Without Au and Ag r²SCAN+rVV10's error is 32%, which would miss. The 31 on bare oxides and graphite were 18% off, which passes (rev-vdW-DF2 was 29% off, and misses). The 20 prefactors of desorption were 1.5 decades off, mostly too high, which only just passes, but is no better than guessing one value for all. The 16 free-energy barriers to a first reaction on metals were 26% off, mostly too low, which misses (rev-vdW-DF2 was 26% off, mostly too low, and misses). The 14 free-energy barriers to a layer's decomposition on metals were 51% off, mostly too high, which misses, and is no better than guessing one value for all (rev-vdW-DF2 was 50% off, and misses). The worst was four times too high, in a perfect layer that left its fragments no free site, and 3 more layers gave no value. The 10 chances that a precursor reacts at a collision were 4.2 decades off, too high in 8, which misses, and is no better than guessing one value for all (rev-vdW-DF2 was 4.0 decades off, too high in 8, and misses). About half of those references are our estimates from the dose that saturates a face, whereas the calculation is for its best site. The 12 chances that H₂ or CH₄ reacts at a collision with a metal were 1.6 decades off, too high in 12, which passes (rev-vdW-DF2 was 1.0 decades off, too high in 10, and passes). The 43 full layers' densities were 27% off, which misses. On metals the outcome was right for 42 of 43 molecules that react on heating, and 18 of 27 that leave whole, which misses. Another 5 of its slowest cases hadn't ended. No rate was checked for a precursor of Mo, Ru or Hf, on a native oxide, or for any precursor on a layer. These are calculated steps on ideal slabs, and no forecast of whether or where a film grows, even where the methods agree. A rule that we built on such steps called 22 of 50 published cases of selective deposition rightly (44%), where always saying “no selectivity” gets 25."], "members": [{"member": "APTES [(3-aminopropyl)triethoxysilane]", "note": "APTES + H* → SiC₇H₁₈NO₂* + C₂H₆O, up to 0.9 per nm². Its own record lists a doubt.", "r²SCAN+rVV10": -2.16, "rev-vdW-DF2": -2.0, "optB88-vdW": -2.28, "HSE06-D3(BJ)": -2.26, "ωB97M-V": -2.23}, {"member": "AcOH [acetic acid]", "note": "AcOH + OH* → C₂H₃O₂* + H₂O, up to 5.4 per nm². Its own record lists a doubt.", "rev-vdW-DF2": -0.65, "optB88-vdW": -0.74, "HSE06-D3(BJ)": -0.77, "ωB97M-V": -0.88}, {"member": "BuCCH [1-hexyne]", "note": "BuCCH + H* → C₆H₁₁*, up to 3.6 per nm². Its own record lists a doubt.", "r²SCAN+rVV10": -2.13, "rev-vdW-DF2": -1.99, "optB88-vdW": -2.14, "HSE06-D3(BJ)": -2.22, "ωB97M-V": -2.01}, {"member": "BuCN [pentanenitrile]", "note": "BuCN + H* → C₅H₁₀N*, up to 4.5 per nm². Its own record lists a doubt.", "r²SCAN+rVV10": -1.14, "rev-vdW-DF2": -1.03, "optB88-vdW": -1.16, "HSE06-D3(BJ)": -1.2, "ωB97M-V": -1.0}, {"member": "BuNH₂ [butylamine]", "note": "BuNH₂ + OH* → C₄H₁₀N* + H₂O, up to 3.6 per nm². Its own record lists a doubt.", "r²SCAN+rVV10": 0.06, "rev-vdW-DF2": 0.01, "optB88-vdW": -0.12, "HSE06-D3(BJ)": -0.05, "ωB97M-V": -0.03}, {"member": "CF₃COOH [trifluoroacetic acid]", "note": "CF₃COOH + OH* → C₂O₂F₃* + H₂O, up to 3.6 per nm².", "r²SCAN+rVV10": -1.01, "rev-vdW-DF2": -0.84, "optB88-vdW": -0.95, "HSE06-D3(BJ)": -0.95, "ωB97M-V": -1.08}, {"member": "CF₃C₂H₄SH [3,3,3-trifluoropropanethiol]", "note": "CF₃C₂H₄SH + OH* → C₃H₄SF₃* + H₂O, up to 2.7 per nm². Its own record lists a doubt.", "r²SCAN+rVV10": -0.09, "rev-vdW-DF2": -0.05, "optB88-vdW": -0.17, "HSE06-D3(BJ)": -0.19, "ωB97M-V": -0.12}, {"member": "EtI [iodoethane]", "note": "EtI + H* → C₂H₅* + HI, up to 4.5 per nm². Its own record lists a doubt.", "r²SCAN+rVV10": 0.25, "rev-vdW-DF2": 0.22, "optB88-vdW": 0.15, "HSE06-D3(BJ)": 0.22, "ωB97M-V": 0.18}, {"member": "EtOH [ethanol]", "note": "EtOH + OH* → C₂H₅O* + H₂O, up to 5.4 per nm².", "r²SCAN+rVV10": -0.21, "rev-vdW-DF2": -0.21, "optB88-vdW": -0.29, "HSE06-D3(BJ)": -0.25, "ωB97M-V": -0.25}, {"member": "EtSH [ethanethiol]", "note": "EtSH + OH* → C₂H₅S* + H₂O, up to 4.5 per nm². Its own record lists a doubt.", "r²SCAN+rVV10": 0.21, "rev-vdW-DF2": 0.22, "optB88-vdW": 0.15, "HSE06-D3(BJ)": 0.04, "ωB97M-V": 0.17}, {"member": "FC₆H₄NH₂ [4-fluoroaniline]", "note": "FC₆H₄NH₂ + OH* → C₆H₅NF* + H₂O, up to 3.6 per nm². Its own record lists a doubt.", "r²SCAN+rVV10": 0.04, "rev-vdW-DF2": 0.06, "optB88-vdW": -0.1, "HSE06-D3(BJ)": -0.12, "ωB97M-V": -0.03}, {"member": "HBpin [pinacolborane]", "note": "HBpin + H* → BC₆H₁₂O₂* + H₂, up to 2.7 per nm².", "r²SCAN+rVV10": -1.74, "rev-vdW-DF2": -1.62, "optB88-vdW": -1.78, "HSE06-D3(BJ)": -1.68, "ωB97M-V": -1.69}, {"member": "HCOOH [formic acid]", "note": "HCOOH + OH* → CHO₂* + H₂O, up to 4.5 per nm². Its own record lists a doubt.", "r²SCAN+rVV10": -0.77, "rev-vdW-DF2": -0.61, "optB88-vdW": -0.68, "HSE06-D3(BJ)": -0.71, "ωB97M-V": -0.83}, {"member": "Hacac [acetylacetone (enol)]", "note": "Hacac + OH* → C₅H₇O₂* + H₂O, up to 3.6 per nm².", "r²SCAN+rVV10": -0.67, "rev-vdW-DF2": -0.56, "optB88-vdW": -0.74, "HSE06-D3(BJ)": -0.71, "ωB97M-V": -0.78}, {"member": "Hhfac [hexafluoroacetylacetone (enol)]", "note": "Hhfac + OH* → C₅HO₂F₆* + H₂O, up to 2.7 per nm².", "r²SCAN+rVV10": -0.92, "rev-vdW-DF2": -0.71, "optB88-vdW": -0.99, "HSE06-D3(BJ)": -0.87, "ωB97M-V": -0.99}, {"member": "Hthd [2,2,6,6-tetramethyl-3,5-heptanedione (enol)]", "note": "Hthd + OH* → C₁₁H₁₉O₂* + H₂O, up to 1.8 per nm².", "r²SCAN+rVV10": -0.89, "rev-vdW-DF2": -0.76, "optB88-vdW": -1.08, "HSE06-D3(BJ)": -0.99, "ωB97M-V": -1.05}, {"member": "IMe [1,3-dimethylimidazol-2-ylidene]", "note": "IMe → IMe*, up to 0.9 per nm². Its own record lists a doubt.", "r²SCAN+rVV10": -1.89, "optB88-vdW": -1.99, "HSE06-D3(BJ)": -1.88, "ωB97M-V": -1.94}, {"member": "IiPr [1,3-diisopropylimidazol-2-ylidene]", "note": "IiPr → IiPr*, up to 0.9 per nm². Its own record lists a doubt.", "r²SCAN+rVV10": -2.02, "rev-vdW-DF2": -1.91, "optB88-vdW": -2.22, "HSE06-D3(BJ)": -2.05, "ωB97M-V": -2.1}, {"member": "MeSH [methanethiol]", "note": "MeSH + OH* → CH₃S* + H₂O, up to 4.5 per nm². Its own record lists a doubt.", "r²SCAN+rVV10": 0.22, "rev-vdW-DF2": 0.21, "optB88-vdW": 0.2, "HSE06-D3(BJ)": 0.06, "ωB97M-V": 0.2}, {"member": "MeSO₃H [methanesulfonic acid]", "note": "MeSO₃H + OH* → CH₃SO₃* + H₂O, up to 3.6 per nm².", "r²SCAN+rVV10": -1.38, "rev-vdW-DF2": -1.18, "optB88-vdW": -1.31, "HSE06-D3(BJ)": -1.46, "ωB97M-V": -1.51}, {"member": "NMe₃ [trimethylamine]", "note": "NMe₃ → NMe₃*, up to 0.9 per nm². Its own record lists a doubt.", "r²SCAN+rVV10": -1.41, "rev-vdW-DF2": -1.3, "optB88-vdW": -1.47, "HSE06-D3(BJ)": -1.35, "ωB97M-V": -1.5}, {"member": "OctPO₃H₂ [octylphosphonic acid]", "note": "OctPO₃H₂ → OctPO₃H₂*, up to 4.5 per nm². Its own record lists a doubt.", "r²SCAN+rVV10": -2.69, "rev-vdW-DF2": -2.44, "optB88-vdW": -2.81, "HSE06-D3(BJ)": -2.7, "ωB97M-V": -2.7}, {"member": "OctSH [1-octanethiol]", "note": "OctSH + OH* → C₈H₁₇S* + H₂O, up to 4.5 per nm². Its own record lists a doubt.", "r²SCAN+rVV10": -0.32, "rev-vdW-DF2": -0.27, "optB88-vdW": -0.52, "HSE06-D3(BJ)": -0.57, "ωB97M-V": -0.42}, {"member": "PhCOOH [benzoic acid]", "note": "PhCOOH + OH* → C₇H₅O₂* + H₂O, up to 4.5 per nm².", "r²SCAN+rVV10": -0.94, "rev-vdW-DF2": -0.78, "optB88-vdW": -0.92, "HSE06-D3(BJ)": -0.97, "ωB97M-V": -1.05}, {"member": "PhNMe₂ [N,N-dimethylaniline]", "note": "PhNMe₂ → PhNMe₂*, up to 0.9 per nm². Its own record lists a doubt.", "r²SCAN+rVV10": -1.4, "rev-vdW-DF2": -1.26, "optB88-vdW": -1.54, "HSE06-D3(BJ)": -1.43, "ωB97M-V": -1.58}, {"member": "PhSH [benzenethiol]", "note": "PhSH + OH* → C₆H₅S* + H₂O, up to 2.7 per nm². Its own record lists a doubt.", "r²SCAN+rVV10": -0.19, "rev-vdW-DF2": -0.18, "optB88-vdW": -0.3, "HSE06-D3(BJ)": -0.48, "ωB97M-V": -0.27}, {"member": "Si(nBu)(OH)₃ [butyltrihydroxysilane]", "note": "Si(nBu)(OH)₃ + H* → SiC₄H₁₁O₂* + H₂O, up to 3.6 per nm². Its own record lists a doubt.", "r²SCAN+rVV10": -1.3, "rev-vdW-DF2": -1.07, "optB88-vdW": -1.26, "HSE06-D3(BJ)": -1.36, "ωB97M-V": -1.38}, {"member": "Si(nPr)Cl₃ [trichloro(propyl)silane]", "note": "Si(nPr)Cl₃ + H* → SiC₃H₇Cl₂* + HCl, up to 2.7 per nm².", "r²SCAN+rVV10": -1.09, "rev-vdW-DF2": -0.94, "optB88-vdW": -1.15, "HSE06-D3(BJ)": -1.22, "ωB97M-V": -1.17}, {"member": "SiH₃(nBu) [butylsilane]", "note": "SiH₃(nBu) + H* → SiC₄H₁₁* + H₂, up to 2.7 per nm². Its own record lists a doubt.", "r²SCAN+rVV10": -1.57, "rev-vdW-DF2": -1.42, "optB88-vdW": -1.66, "HSE06-D3(BJ)": -1.56, "ωB97M-V": -1.6}, {"member": "SiMe(NMe₂)₃ [tris(dimethylamino)(methyl)silane]", "note": "SiMe(NMe₂)₃ + H* → SiC₅H₁₅N₂* + C₂H₇N, up to 1.8 per nm².", "r²SCAN+rVV10": -1.54, "rev-vdW-DF2": -1.4, "optB88-vdW": -1.62, "HSE06-D3(BJ)": -1.61, "ωB97M-V": -1.51}, {"member": "SiMe₂(NMe₂)₂ [bis(dimethylamino)dimethylsilane]", "note": "SiMe₂(NMe₂)₂ + H* → SiC₄H₁₂N* + C₂H₇N, up to 1.8 per nm².", "r²SCAN+rVV10": -1.49, "rev-vdW-DF2": -1.36, "optB88-vdW": -1.55, "HSE06-D3(BJ)": -1.55, "ωB97M-V": -1.46}, {"member": "SiMe₂(nBu)(NMe₂) [butyl(dimethylamino)dimethylsilane]", "note": "SiMe₂(nBu)(NMe₂) + H* → SiC₆H₁₅* + C₂H₇N, up to 2.7 per nm².", "r²SCAN+rVV10": -1.36, "rev-vdW-DF2": -1.24, "optB88-vdW": -1.49, "HSE06-D3(BJ)": -1.48, "ωB97M-V": -1.41}, {"member": "SiMe₂(nOct)(NMe₂) [(dimethylamino)dimethyl(octyl)silane]", "note": "SiMe₂(nOct)(NMe₂) + H* → SiC₁₀H₂₃* + C₂H₇N, up to 2.7 per nm².", "r²SCAN+rVV10": -1.64, "rev-vdW-DF2": -1.49, "optB88-vdW": -1.88, "HSE06-D3(BJ)": -1.81, "ωB97M-V": -1.73}, {"member": "SiMe₂(tBu)(NMe₂) [(tert-butyl)(dimethylamino)dimethylsilane]", "note": "SiMe₂(tBu)(NMe₂) + H* → SiC₆H₁₅* + C₂H₇N, up to 1.8 per nm². Its own record lists a doubt.", "r²SCAN+rVV10": -1.3, "rev-vdW-DF2": -1.17, "optB88-vdW": -1.38, "HSE06-D3(BJ)": -1.39, "ωB97M-V": -1.33}, {"member": "SiMe₂Cl₂ [dichlorodimethylsilane]", "note": "SiMe₂Cl₂ + H* → SiC₂H₆Cl* + HCl, up to 3.6 per nm².", "r²SCAN+rVV10": -0.74, "rev-vdW-DF2": -0.65, "optB88-vdW": -0.8, "HSE06-D3(BJ)": -0.8, "ωB97M-V": -0.78}, {"member": "SiMe₃(NEt₂) [(diethylamino)trimethylsilane]", "note": "SiMe₃(NEt₂) + H* → SiC₃H₉* + C₄H₁₁N, up to 2.7 per nm². Its own record lists a doubt.", "r²SCAN+rVV10": -1.15, "rev-vdW-DF2": -1.04, "optB88-vdW": -1.17, "HSE06-D3(BJ)": -1.25, "ωB97M-V": -1.15}, {"member": "SiMe₃(NHSiMe₃) [hexamethyldisilazane]", "note": "SiMe₃(NHSiMe₃) + H* → SiC₃H₉* + SiC₃H₁₁N, up to 2.7 per nm². Its own record lists a doubt.", "r²SCAN+rVV10": -0.91, "rev-vdW-DF2": -0.84, "optB88-vdW": -0.97, "HSE06-D3(BJ)": -0.97, "ωB97M-V": -0.92}, {"member": "SiMe₃(NMe₂) [(dimethylamino)trimethylsilane]", "note": "SiMe₃(NMe₂) + H* → SiC₃H₉* + C₂H₇N, up to 2.7 per nm².", "r²SCAN+rVV10": -1.11, "rev-vdW-DF2": -0.98, "optB88-vdW": -1.13, "HSE06-D3(BJ)": -1.21, "ωB97M-V": -1.12}, {"member": "SiMe₃(OMe) [methoxytrimethylsilane]", "note": "SiMe₃(OMe) + H* → SiC₃H₉* + CH₄O, up to 2.7 per nm². Its own record lists a doubt.", "r²SCAN+rVV10": -0.53, "rev-vdW-DF2": -0.46, "optB88-vdW": -0.57, "HSE06-D3(BJ)": -0.68, "ωB97M-V": -0.58}, {"member": "SiMe₃Cl [chlorotrimethylsilane]", "note": "SiMe₃Cl + H* → SiC₃H₉* + HCl, up to 2.7 per nm².", "r²SCAN+rVV10": -0.38, "rev-vdW-DF2": -0.33, "optB88-vdW": -0.49, "HSE06-D3(BJ)": -0.46, "ωB97M-V": -0.44}, {"member": "SiPh(OMe)₃ [trimethoxy(phenyl)silane]", "note": "SiPh(OMe)₃ + H* → SiC₈H₁₁O₂* + CH₄O, up to 1.8 per nm². Its own record lists a doubt.", "r²SCAN+rVV10": -1.2, "rev-vdW-DF2": -1.08, "optB88-vdW": -1.32, "HSE06-D3(BJ)": -1.4, "ωB97M-V": -1.25}, {"member": "aniline", "note": "aniline + OH* → C₆H₆N* + H₂O, up to 4.5 per nm². Its own record lists a doubt.", "rev-vdW-DF2": 0.19, "optB88-vdW": 0.05, "HSE06-D3(BJ)": -0.06, "ωB97M-V": 0.06}, {"member": "benzotriazole", "note": "benzotriazole + OH* → C₆H₄N₃* + H₂O, up to 3.6 per nm².", "r²SCAN+rVV10": -0.63, "rev-vdW-DF2": -0.55, "optB88-vdW": -0.71, "HSE06-D3(BJ)": -0.77, "ωB97M-V": -0.7}, {"member": "ethanedithiol [1,2-ethanedithiol]", "note": "ethanedithiol + OH* → C₂H₅S₂* + H₂O, up to 2.7 per nm². Its own record lists a doubt.", "r²SCAN+rVV10": -0.2, "rev-vdW-DF2": -0.15, "optB88-vdW": -0.22, "HSE06-D3(BJ)": -0.39, "ωB97M-V": -0.22}, {"member": "iPrOH [isopropanol]", "note": "iPrOH + OH* → C₃H₇O* + H₂O, up to 3.6 per nm².", "r²SCAN+rVV10": -0.29, "rev-vdW-DF2": -0.28, "optB88-vdW": -0.39, "HSE06-D3(BJ)": -0.33, "ωB97M-V": -0.35}, {"member": "imidazole", "note": "imidazole → imidazole*, up to 1.8 per nm². Its own record lists a doubt.", "r²SCAN+rVV10": -1.55, "rev-vdW-DF2": -1.45, "optB88-vdW": -1.58, "HSE06-D3(BJ)": -1.52, "ωB97M-V": -1.59}, {"member": "nPrCOOH [butanoic acid]", "note": "nPrCOOH + OH* → C₄H₇O₂* + H₂O, up to 4.5 per nm².", "r²SCAN+rVV10": -0.92, "rev-vdW-DF2": -0.78, "optB88-vdW": -0.93, "HSE06-D3(BJ)": -0.92, "ωB97M-V": -1.03}, {"member": "phenol", "note": "phenol + OH* → C₆H₅O* + H₂O, up to 3.6 per nm².", "r²SCAN+rVV10": -0.56, "rev-vdW-DF2": -0.46, "optB88-vdW": -0.63, "HSE06-D3(BJ)": -0.72, "ωB97M-V": -0.66}, {"member": "pyridine", "note": "pyridine → pyridine*, up to 0.9 per nm². Its own record lists a doubt.", "r²SCAN+rVV10": -1.46, "rev-vdW-DF2": -1.35, "optB88-vdW": -1.49, "HSE06-D3(BJ)": -1.44, "ωB97M-V": -1.48}, {"member": "pyrrole", "note": "pyrrole + OH* → C₄H₄N* + H₂O, up to 2.7 per nm². Its own record lists a doubt.", "r²SCAN+rVV10": 0.09, "optB88-vdW": 0.05, "HSE06-D3(BJ)": -0.05, "ωB97M-V": -0.01}, {"member": "tBuCOOH [pivalic acid]", "note": "tBuCOOH + OH* → C₅H₉O₂* + H₂O, up to 3.6 per nm².", "r²SCAN+rVV10": -1.0, "rev-vdW-DF2": -0.84, "optB88-vdW": -1.0, "HSE06-D3(BJ)": -1.01, "ωB97M-V": -1.12}, {"member": "triazole [1,2,4-triazole]", "note": "triazole + OH* → C₂H₂N₃* + H₂O, up to 2.7 per nm². Its own record lists a doubt.", "r²SCAN+rVV10": -0.58, "rev-vdW-DF2": -0.54, "optB88-vdW": -0.6, "HSE06-D3(BJ)": -0.68, "ωB97M-V": -0.63}]}, {"quantity": "the mean energy of adding a molecule, up to the full layer, in eV"}]}